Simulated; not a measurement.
{"formula": "VW4Cr", "space_group": "P4/mmm", "property": "plasma frequency and Fermi velocity", "method": {"name": "r²SCAN", "program": "The DFT code and BoltzTraP2 26.3.1", "known_error": "In our tests on 28 metals, its plasma frequencies missed the measured ones by 13% in the median and were mostly too high, most of all in the magnets Fe and FeSn, at 1.7 and 2.6 times the measured."}, "notes": ["BoltzTraP2 interpolated the bands from 1397 irreducible k-points. The sums over the Fermi surface are at 300 K, without spin–orbit coupling. The plasma frequency is Drude's, unscreened. All electrons are taken to have one mean free path λ, which isn't calculated. Correlations that make electrons heavier are left out.", "The remaining notes are on the crystal's structure and ground state.", "r²SCAN puts the magnetic metals Cr, Fe and Co too low in energy beside many of their compounds, so one that has been made can seem unstable, most of all where that element is among its competing phases."], "structure": {"cell": {"a": 3.089, "c": 9.245}, "sites": [["V", "1a", 0, 0, 0], ["W", "2g", 0, 0, 0.339], ["W", "2h", 0.5, 0.5, 0.1656], ["Cr", "1d", 0.5, 0.5, 0.5]], "relaxed_in": "r²SCAN", "starting_structure": "a calculated one from the Alexandria database"}, "values": {"plasma_frequency_eV": 6.35, "rms_fermi_velocity_1e5_m_per_s": 7.52, "resistivity_times_mean_free_path_1e-16_ohm_m2": 9.86, "lowest_plasma_frequency_eV": 6.18, "highest_plasma_frequency_eV": 6.43, "resistivity_times_mean_free_path_along_best_axis_1e-16_ohm_m2": 9.79, "resistivity_times_mean_free_path_along_worst_axis_1e-16_ohm_m2": 10.0}, "ground_state": {"method": "r²SCAN", "program": "dft", "energy_above_hull_meV_per_atom": 82, "magnetic_order": "none"}, "notes_on_the_results": {"notes": ["The plasma frequency is 6.43 eV in the ab plane and 6.18 along c, with a root mean square of 6.35. On their own k-mesh, these sums have 0.40 states per eV and atom at the Fermi level.", "The resistivity times λ is 9.79 × 10⁻¹⁶ Ω m² in the ab plane and 10.0 along c, with a harmonic mean of 9.86."]}, "run_times": {"this_property": ["r²SCAN single point with band energies, 5 runs (6 atoms, 486 k-points): from 12 s (bands at 98 k-points) to 23 s (bands at 320 k-points) on 4 vCPUs (AMD EPYC), summing to 92 s.", "r²SCAN single point with band energies, 2 runs (6 atoms, 486 k-points): 8 s (bands at 528 k-points) and 14 s (bands at 1,397 k-points) on 16 vCPUs (AMD EPYC).", "BoltzTraP2, band interpolation and Boltzmann transport, 4 runs (6 atoms, 6 bands): from 8 s (98 irreducible k-points) to 24 s (1,397 irreducible k-points) on 4 vCPUs (AMD EPYC), summing to 48 s.", "Together these used 15 vCPU-minutes."]}}